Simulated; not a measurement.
{"formula": "NbCoIrZn", "space_group": "F-43m", "property": "plasma frequency and Fermi velocity", "method": {"name": "r²SCAN", "program": "The DFT code and BoltzTraP2 26.3.1", "known_error": "In our tests on 28 metals, its plasma frequencies missed the measured ones by 13% in the median and were mostly too high, most of all in the magnets Fe and FeSn, at 1.7 and 2.6 times the measured."}, "notes": ["BoltzTraP2 interpolated the bands from 432 irreducible k-points. The sums over the Fermi surface are at 300 K, without spin–orbit coupling, averaged over magnetic domains. The plasma frequency is Drude's, unscreened. All electrons are taken to have one mean free path λ, which isn't calculated. Correlations that make electrons heavier are left out.", "These are the figures of the magnetic order that is given, and can change much with that order.", "The remaining notes are on the crystal's structure and ground state.", "r²SCAN can give a metal moments that are too large, or that the real one lacks, and can choose the wrong order."], "caution": "The crystal's structure or ground state is in some doubt; see the notes after the results.", "structure": {"cell": {"a": 6.098}, "sites": [["Nb", "4a", 0, 0, 0], ["Co", "4c", 0.25, 0.25, 0.25], ["Ir", "4d", 0.75, 0.75, 0.75], ["Zn", "4b", 0.5, 0.5, 0.5]], "relaxed_in": "r²SCAN", "starting_structure": "a calculated one from the Alexandria database"}, "values": {"plasma_frequency_eV": 2.69, "rms_fermi_velocity_1e5_m_per_s": 3.49, "resistivity_times_mean_free_path_1e-16_ohm_m2": 25.0}, "ground_state": {"method": "r²SCAN", "program": "dft", "energy_above_hull_meV_per_atom": 0, "magnetic_order": "antiferromagnetic"}, "notes_on_the_results": {"notes": ["On their own k-mesh, these sums have 0.32 states per eV and atom at the Fermi level.", "The remaining notes are on the crystal's structure and ground state.", "The crystal's relaxation moved far from the starting structure.", "The crystal's relaxation began in space group I-4m2 with 4 atoms in the primitive cell, and ended within 0.03 Å of the higher symmetry of space group F-43m."]}, "run_times": {"this_property": ["r²SCAN single point with band energies, 5 runs (8 atoms, 768 k-points, spin-polarised): from 18 s (bands at 75 k-points) to 29 s (bands at 320 k-points) on 16 vCPUs (AMD EPYC), summing to 1.9 min.", "BoltzTraP2, band interpolation and Boltzmann transport, 3 runs (8 atoms, 10 bands): from 4 s (75 irreducible k-points) to 6 s (432 irreducible k-points) on 4 vCPUs (AMD EPYC), summing to 14 s.", "Together these used 32 vCPU-minutes."]}}